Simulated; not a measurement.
{"formula": "MgCo2S4", "space_group": "Fd-3m", "property": "electronic permittivity and Born charges", "method": {"name": "HSE06 perturbation theory, with the ions held, on the structure from r²SCAN", "program": "dft", "known_error": "In our tests of HSE06 on 19 crystals without moments, the electronic permittivity was typically 2% from the measured one, and at worst 35% too low."}, "notes": ["The indices and the reflectance, at normal incidence, hold well below the gap and above the vibrations, and the polarisability is by Clausius and Mossotti's relation.", "Tensors have x along a and y in the plane of a and b, and a Born tensor is that of the atom at its site's listed position, with a row for each direction of the field.", "The structure's stability wasn't tested in HSE06.", "The remaining notes are on the crystal's structure and ground state.", "The gap in r²SCAN is typically 20 to 30% too narrow, by our tests."], "caution": "Some of these results are doubtful; see the notes after them.", "structure": {"origin_choice": 2, "cell": {"a": 9.758}, "sites": [["Mg", "8a", 0.125, 0.125, 0.125], ["Co", "16d", 0.5, 0.5, 0.5], ["S", "32e", 0.2674, 0.2674, 0.2674]], "relaxed_in": "r²SCAN", "starting_structure": "a calculated one from the Materials Project"}, "values": {"electronic_permittivity": 8.4, "refractive_index": 2.9, "principal_refractive_indices": [2.899, 2.899, 2.899], "birefringence": 0.0, "reflectance_below_the_gap": 0.237, "electronic_polarisability_Å3_per_formula_unit": 19.7, "electronic_permittivity_tensor": [[8.4, 0, 0], [0, 8.4, 0], [0, 0, 8.4]], "born_charges_e": [{"site": "Mg", "mean": 1.98}, {"site": "Co", "mean": 1.09, "tensor": [[1.09, 0.85, 0.85], [0.85, 1.09, 0.85], [0.85, 0.85, 1.09]]}, {"site": "S", "mean": -1.04, "tensor": [[-1.04, 0.21, 0.21], [0.21, -1.04, 0.21], [0.21, 0.21, -1.04]]}]}, "ground_state": {"method": "r²SCAN", "program": "dft", "energy_above_hull_meV_per_atom": 71, "magnetic_order": "none"}, "notes_on_the_results": {"notes": ["Where the gap without exact exchange is narrow or closed, as it is here, HSE06's electronic permittivity can be far off."]}, "run_times": {"this_property": ["HSE06 single point (14 atoms, 4×4×4 k-mesh): 32 s on 16 vCPUs (Intel Xeon).", "HSE06 DFPT permittivity and Born charges with their ground state (14 atoms, 4×4×4 k-mesh, further k-points of its own for the field's response): 82 s on 32 vCPUs (Intel Xeon).", "Together these used 52 vCPU-minutes."]}}